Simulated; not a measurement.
{"formula": "YPd3Zn9", "space_group": "C2/m", "property": "Bader charges", "method": {"name": "r²SCAN, with Bader's analysis of the density", "program": "our DFT code", "known_error": "In our tests on over 100 crystals, our DFT code's and VASP's mean charges of an element differed by 0.01 e in the median, and by about 0.3 e at most, in perchlorates, where our DFT code's match a calculation with all the electrons."}, "notes": ["Sites are numbered by element in the order of the structure's list, and are given only where an element's atoms differ by 0.05 e or more.", "A Bader charge is not an oxidation state: in a salt it's usually smaller, and in an alloy it also counts how the atoms share the space.", "Our own script averages the atoms' charges, and gives any maximum of the density on a bond between two like atoms of a non-metal or metalloid to those atoms.", "Electrons between the atoms, as in an electride, count as an atom's unless the density has a maximum there."], "structure": {"cell": {"a": 5.281, "b": 12.386, "c": 6.669, "beta": 111.99}, "sites": [["Y", "2a", 0, 0, 0], ["Pd", "2c", 0, 0, 0.5], ["Pd", "4e", 0.25, 0.25, 0], ["Zn", "2d", 0, 0.5, 0.5], ["Zn", "8j", 0.1032, 0.3915, 0.2164], ["Zn", "8j", 0.1598, 0.1769, 0.3465]], "relaxed_in": "r²SCAN", "starting_structure": "a calculated one from the Alexandria database"}, "values": {"mean_charges_e": {"Y": 1.73, "Pd": -0.78, "Zn": 0.07}, "charges_of_unlike_sites_e": {"Pd1": -0.87, "Pd2": -0.73, "Zn1": -0.03, "Zn2": 0.05, "Zn3": 0.11}, "mean_basin_volumes_Å3": {"Y": 15.9, "Pd": 18.3, "Zn": 14.6}}, "ground_state": {"method": "r²SCAN", "program": "our DFT code", "energy_above_hull_meV_per_atom": 49, "magnetic_order": "none"}, "run_times": {"this_property": ["Our DFT code, r²SCAN single point with Bader charges (13 atoms, 450 k-points): 26 s on 16 vCPUs (AMD EPYC)."]}}